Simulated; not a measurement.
{"formula": "La4Ge2Bi", "space_group": "I-42d", "property": "magnetic ordering temperature, exchange couplings and magnons", "method": {"name": "r²SCAN linear response, with a classical Monte Carlo", "program": "The DFT code and UppASD 6.0.2"}, "notes": ["The spins are turned slightly, with all the electrons free to relax, and the energy is mapped on E = −Σ J e·e over pairs of unit vectors, so a positive J favours parallel spins.", "The model leaves out anisotropy, which can hold a collinear order against a small gain.", "The Curie–Weiss temperature is much rougher than an ordering temperature, and can have the wrong sign where couplings compete.", "A coupling's neighbours are the number of such pairs that an atom of its first site has, on average.", "The values leave out spin–orbit coupling."], "caution": "Some of these results are doubtful; see the notes after them.", "values": {"curie_temperature_K": null, "mean_field_temperature_K": null, "curie_weiss_temperature_K": 45, "model_keeps_the_order": false, "magnon_bandwidth_meV": null, "mean_spins_with_what_they_induce_μB": {"La": 0.18}, "chief_couplings": [{"pair": "La–La", "distance_Å": 3.58, "neighbours": 1, "J_meV": 3.12}, {"pair": "La–La", "distance_Å": 3.68, "neighbours": 1, "J_meV": 0.5}, {"pair": "La–La", "distance_Å": 3.97, "neighbours": 1, "J_meV": 0.64}, {"pair": "La–La", "distance_Å": 4.15, "neighbours": 2, "J_meV": 0.58}, {"pair": "La–La", "distance_Å": 4.26, "neighbours": 2, "J_meV": 2.53}, {"pair": "La–La", "distance_Å": 4.58, "neighbours": 2, "J_meV": 0.33}, {"pair": "La–La", "distance_Å": 13.15, "neighbours": 2, "J_meV": -0.62}]}, "structure": {"cell": {"a": 9.619, "c": 9.484}, "sites": [["La", "16e", 0.0669, 0.1738, 0.3195], ["Ge", "8d", 0.3684, 0.25, 0.125], ["Bi", "4a", 0, 0, 0]], "relaxed_in": "r²SCAN", "starting_structure": "a calculated one from the Alexandria database"}, "ground_state": {"method": "r²SCAN", "program": "dft", "energy_above_hull_meV_per_atom": 21, "magnetic_order": "ferromagnetic", "kind_of_order_is_decided_in_this_method": false}, "notes_on_the_results": {"notes": ["No d or f shell in it has a moment of over 0.25 μB, so the model takes the atoms with the largest moments for its spins. Such moments needn't act as rigid spins, so its temperatures may be far off.", "In this calculation it is a metal.", "All of one atom's couplings add up to: La +11.6 meV. The model fades them out between 12 and 24 Å, and each sum is of the faded ones, though the chief couplings are given whole.", "Cooled in UppASD, the model ends in a spiral with a period of about 24 Å, 2.6 meV per spin below this order. That gain is 30.8% of the cooled state's energy. In that state the La–La pairs at 10.14 Å that are parallel in this order have a mean cosine of −0.81, and the La–La pairs at 13.15 Å that are parallel in this order have a mean cosine of −0.94.", "In a classical Monte Carlo (UppASD) the cooled state orders at 48 K, against 65 K in mean field. Since that state isn't the collinear order that was calculated, neither of its temperatures is given as a value. Couplings from small turns may not hold so far from the calculated order, so they suggest only that turning some spins would lower it. Moments this small change their size as they turn, which the model leaves out, so the temperatures may be wrong by a factor of two or more.", "The response is on a k-mesh of 216 points, with a smearing of 0.1 eV.", "A metal's distant couplings converge slowly. In our test on 142 metals of up to 16 atoms, by the force theorem, a k-mesh 1.5 times as fine, with the couplings faded out by 36 Å, changed the mean-field temperature by a median 1%. It changed those stiffnesses and magnon speeds that we would give as values by a median 3%, and one in ten by over 14%, and it reversed the order's stability against small turns in 9 of the metals.", "The remaining notes are on the crystal's structure and ground state.", "The magnetic order is undecided, since the lowest states are too close to rank with confidence. DFT often gives a metal weak moments that the real one lacks, so this one's may not be real."]}, "run_times": {"this_property": ["r²SCAN single point (14 atoms, 32 k-points, spin-polarised, light settings): 25 s on 4 vCPUs (AMD EPYC).", "r²SCAN single point with exchange couplings (14 atoms, 6×6×6 k-mesh, spin-polarised): 11 min on 60 vCPUs (Intel Xeon).", "UppASD, classical Heisenberg Monte Carlo temperature scan with the model's ground state (8 spins and 4,184 couplings per cell, supercells of some thousands of spins): 20 min on 2 vCPUs (AMD EPYC).", "Together these used 12 vCPU-hours."]}}